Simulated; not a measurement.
{"formula": "Ba6Ru3O12Cl2", "space_group": "P-3m1", "property": "Bader charges", "method": {"name": "r²SCAN, with Bader's analysis of the density", "program": "our DFT code", "known_error": "In our tests on over 100 crystals, our DFT code's and VASP's mean charges of an element differed by 0.01 e in the median, and by about 0.3 e at most, in perchlorates, where our DFT code's match a calculation with all the electrons."}, "notes": ["Sites are numbered by element in the order of the structure's list, and are given only where an element's atoms differ by 0.05 e or more.", "A range is over the atoms of one site, which the magnetic order or its distortion makes unlike.", "A Bader charge is not an oxidation state: in a salt it's usually smaller, and in an alloy it also counts how the atoms share the space.", "Our own script averages the atoms' charges, and gives any maximum of the density on a bond between two like atoms of a non-metal or metalloid to those atoms.", "The remaining notes are on the crystal's structure and ground state.", "r²SCAN can choose the wrong magnetic order, or give one to a crystal that really has none."], "caution": "The crystal's structure or ground state is in some doubt; see the notes after the results.", "values": {"mean_charges_e": {"Ba": 1.62, "Ru": 1.92, "O": -1.15, "Cl": -0.85}, "charges_of_unlike_sites_e": {"Ru1": 1.84, "Ru2": {"from": 1.93, "to": 2.0}}, "mean_basin_volumes_Å3": {"Ba": 24.5, "Ru": 10.0, "O": 13.8, "Cl": 37.7}}, "structure": {"cell": {"a": 5.855, "c": 14.92}, "sites": [["Ba", "2d", "1/3", "2/3", 0.0781], ["Ba", "2d", "1/3", "2/3", 0.3612], ["Ba", "2d", "1/3", "2/3", 0.7874], ["Ru", "1a", 0, 0, 0], ["Ru", "2c", 0, 0, 0.1751], ["O", "6i", 0.1551, 0.8449, 0.9191], ["O", "6i", 0.1599, 0.8401, 0.238], ["Cl", "2d", "1/3", "2/3", 0.577]], "relaxed_in": "r²SCAN", "starting_structure": "a measured one from the Crystallography Open Database"}, "ground_state": {"method": "r²SCAN", "program": "our DFT code", "energy_above_hull_meV_per_atom": 11, "magnetic_order": "antiferromagnetic"}, "notes_on_the_results": {"notes": ["The basins leave out 6% of the cell, where the density is under 0.001 electrons per bohr³.", "The remaining notes are on the crystal's structure and ground state.", "In its magnetic order, a distortion shifts atoms by up to 0.04 Å, which is averaged out in the structure that is given.", "Without a U, the gap in r²SCAN of a compound with moments on an open d shell can be several times too narrow.", "The ground state leaves out spin–orbit coupling, which is strong on Ru, and can change or remove the moments, and with them the order and any gap."]}, "run_times": {"this_property": ["Our DFT code, r²SCAN single point with Bader charges (46 atoms, 96 k-points, spin-polarised): 5.2 min on 16 vCPUs (AMD EPYC)."]}}